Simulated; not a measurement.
{"formula": "VRh2Ir8", "space_group": "C2/m", "property": "plasma frequency and Fermi velocity", "method": {"name": "r²SCAN", "program": "The DFT code and BoltzTraP2 26.3.1", "known_error": "In our tests on 28 metals, its plasma frequencies missed the measured ones by 13% in the median and were mostly too high, most of all in the magnets Fe and FeSn, at 1.7 and 2.6 times the measured."}, "notes": ["BoltzTraP2 interpolated the bands from 15940 irreducible k-points. The sums over the Fermi surface are at 300 K, without spin–orbit coupling. The plasma frequency is Drude's, unscreened. All electrons are taken to have one mean free path λ, which isn't calculated. Correlations that make electrons heavier are left out."], "values": {"plasma_frequency_eV": 5.18, "rms_fermi_velocity_1e5_m_per_s": 3.97, "resistivity_times_mean_free_path_1e-16_ohm_m2": 8.08, "lowest_plasma_frequency_eV": 5.02, "highest_plasma_frequency_eV": 5.29, "resistivity_times_mean_free_path_along_best_axis_1e-16_ohm_m2": 7.66, "resistivity_times_mean_free_path_along_worst_axis_1e-16_ohm_m2": 8.38}, "structure": {"cell": {"a": 13.788, "b": 3.824, "c": 6.046, "beta": 105.28}, "sites": [["V", "2a", 0, 0, 0], ["Rh", "4i", 0.2746, 0, 0.3641], ["Ir", "4i", 0.0906, 0, 0.4483], ["Ir", "4i", 0.1805, 0, 0.9111], ["Ir", "4i", 0.3668, 0, 0.8219], ["Ir", "4i", 0.4563, 0, 0.268]], "relaxed_in": "r²SCAN", "starting_structure": "a calculated one from the Alexandria database"}, "ground_state": {"method": "r²SCAN", "program": "dft", "energy_above_hull_meV_per_atom": 22, "magnetic_order": "none"}, "notes_on_the_results": {"notes": ["The plasma frequency is 5.29 eV at 25° from [101], 5.21 at 18° from [10−1] and 5.02 along b, with a root mean square of 5.18. On their own k-mesh, these sums have 0.91 states per eV and atom at the Fermi level.", "The resistivity times λ is 7.66 × 10⁻¹⁶ Ω m² at 9° from the normal to the ab plane, 8.24 along b and 8.38 at 9° from a, with a harmonic mean of 8.08."]}, "run_times": {"this_property": ["r²SCAN single point with band energies, 36 runs (11 atoms, 336 k-points): from 14 s (bands at 152 k-points) to 37 s (bands at 996 k-points) on 16 vCPUs, summing to 17 min.", "BoltzTraP2, band interpolation and Boltzmann transport, 4 runs (11 atoms, 10 bands): from 4 s (152 irreducible k-points) to 42 s (2,799 irreducible k-points) on 4 vCPUs (AMD EPYC), summing to 59 s.", "BoltzTraP2, band interpolation and Boltzmann transport, 2 runs (11 atoms, 10 bands): 2.6 min (7,676 irreducible k-points) and 13 min (15,940 irreducible k-points) on 32 vCPUs (AMD EPYC).", "Together these used 13 vCPU-hours."]}}